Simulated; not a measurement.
{"reaction": "[AlH2(SMe)]2 → 2 AlH2(SMe)", "what": "Splitting the dimer of dihydrido(methanethiolato)aluminium, in the gas", "ligands": {"SMe": "methanethiolato"}, "about": "Each species is calculated as one uncharged molecule in vacuum, in its lowest form found, whatever its form in a real solid, liquid or vapour. Molecules are chosen to fill series, and some have never been made.", "series": ["Splitting the dimer of MH2(SMe), in the gas", "Splitting the dimer of Al(SMe)Z2, in the gas", "Splitting the dimer of AlH2Z, in the gas"], "method": {"program": "The DFT code, in Gaussian basis sets, with all electrons and scalar relativity (X2C).", "structures": "Shapes, conformers and spins were searched with the learned potential OrbMol-v2. The lowest few of each spin were then relaxed in PBE0-D3(BJ), which also gave the harmonic vibrations. That used x2c-TZVPPall on C and H, and the energies' basis on other atoms.", "energies": "Single points on those structures, each with a search for lower electronic states, in x2c-TZVPPall (quadruple zeta from K on) with added diffuse functions, and with no counterpoise correction. Open shells are unrestricted, and so is a singlet where that lowers it. Each species has the spin that is lowest in ωB97M-V, which is the main method. ωB97M(2) is a double hybrid.", "CCSD(T)": "On restricted Hartree–Fock orbitals, in x2c-TZVPPall, plus MP2's change on going to x2c-QZVPPall with added diffuse functions. Hf to Hg instead have cc-pwCVTZ-PP and cc-pwCVQZ-PP, with core potentials. The valence is correlated, with any shells just under it, and the rest is frozen. It isn't extrapolated to a complete basis.", "thermal_terms": "An ideal gas at 1 bar, of rigid rotors with PBE0-D3(BJ)'s unscaled harmonic vibrations. The entropy of modes under about 100 cm⁻¹ is damped by Grimme's formula. Only one conformer counts, so entropies and free energies of floppy molecules are rough. All the methods share these terms, and the spin–orbit shift.", "charges_and_bond_orders": "Intrinsic charges and spin populations come from the DFT code's own form of intrinsic atomic orbitals, and bond orders are Wiberg–Mayer indices in similar orbitals.", "spin_orbit_coupling": "Only degenerate radicals' first-order lowering is counted, from their PBE0 orbitals, or for a free atom from the DFT code's built-in PBE atom."}, "check_against_measurements": "This reaction counts as unchecked, as the check had too few cases like it. On 20 measured enthalpies of splitting dimers (halides of Li, Na, K, Al, Ga, In, Sn and Fe, and Al2Me6), ωB97M-V is off by a mean of 5 kJ/mol (3.1%), and passes the marks that were set beforehand.", "check_of_the_search": "Of 139 random reactions that were searched again, with 2.5 times the effort and other random starts, 0 of 263 species and 2 of 32 saddles came out over 4 kJ/mol lower. The largest fall in a barrier was 41 kJ/mol (13%). The reaction enthalpies moved by a mean of 0.1 kJ/mol (0.04%). That leaves out 1 whose repeat hadn't ended.", "products_less_reactants": {"enthalpy_at_298_K_kJ_per_mol": {"ωB97M-V": 180.6, "PBE0-D3(BJ)": 193.9, "r²SCAN-D4": 188.8, "ωB97M(2)": 179.6, "CCSD(T)": 179.8}, "agreement": "The 5 values agree on its sign. They span 14 kJ/mol, or 8% of ωB97M-V's.", "its_parts_kJ_per_mol": {"ωB97M-V electronic energy": 187.5, "spin–orbit shift": 0.0, "PBE0-D3(BJ) zero-point energy": -8.0, "heating to 298 K": 1.1}, "PBE0-D3(BJ)_entropy_at_298_K_J_per_mol_K": 187, "ωB97M-V_Gibbs_energy_at_1_bar_kJ_per_mol": {"298 K": 125, "500 K": 86, "700 K": 48}, "D3(BJ)_dispersion's_part_of_PBE0's_value_kJ_per_mol": 19.6}, "ceilings_on_the_rate": {"method": "A rough ceiling, as no path was searched: the equilibrium constant, times the rate at which the two products would rejoin if every collision of hard spheres 5 Å across did so, and at most kT/h. A barrier to rejoining, a change of spin or the need to line up makes the real rate lower, perhaps by powers of ten. It's the forward rate alone, in the high-pressure limit, so a small molecule at a reactor's pressure can be far slower, and a surface far faster. The rates aren't checked against measurements, and an error of 10 kJ/mol changes one 8-fold at 300 °C. The methods share their entropies, whose error can be tenfold too, and isn't in the spread.", "200 °C": {"log10_of_the_rate_per_s": {"ωB97M-V": -0.6, "PBE0-D3(BJ)": -2.0, "r²SCAN-D4": -1.5, "ωB97M(2)": -0.4, "CCSD(T)": -0.5}, "spread_across_methods_in_powers_of_ten": 1.6, "in_ωB97M-V": {"set_by": "the products' parting", "ΔH_kJ_per_mol": 178, "log10_of_the_prefactor_of_exp(−ΔH/RT)_per_s": 19.1}}, "300 °C": {"log10_of_the_rate_per_s": {"ωB97M-V": 2.9, "PBE0-D3(BJ)": 1.7, "r²SCAN-D4": 2.2, "ωB97M(2)": 3.0, "CCSD(T)": 3.0}, "spread_across_methods_in_powers_of_ten": 1.3, "in_ωB97M-V": {"set_by": "the products' parting", "ΔH_kJ_per_mol": 177, "log10_of_the_prefactor_of_exp(−ΔH/RT)_per_s": 19.0}}, "400 °C": {"log10_of_the_rate_per_s": {"ωB97M-V": 5.3, "PBE0-D3(BJ)": 4.3, "r²SCAN-D4": 4.7, "ωB97M(2)": 5.4, "CCSD(T)": 5.4}, "spread_across_methods_in_powers_of_ten": 1.1, "in_ωB97M-V": {"set_by": "the products' parting", "ΔH_kJ_per_mol": 175, "log10_of_the_prefactor_of_exp(−ΔH/RT)_per_s": 18.9}}}, "species": [{"species": "[AlH2(SMe)]2", "name": "dihydrido(methanethiolato)aluminium dimer", "formula": "C2H10Al2S2", "spin": "singlet", "starts_relaxed": {"by the learned potential": 64, "by DFT, until clearly higher": 4}, "in_PBE0-D3(BJ)": {"bonds_to_the_centre": [{"ligand": "H", "count": 4, "distances_Å": {"Al–H": 1.585}, "bond_order": 0.92, "relaxed_force_constant_N_per_m": 208, "ligand's_intrinsic_charge_e": -0.22}, {"ligand": "SMe", "count": 2, "binds": "bridging", "distances_Å": {"Al–S": [2.354, 2.354]}, "sum_of_those_bonds'_orders": 1.28, "ligand's_intrinsic_charge_e": -0.11}], "angles_degrees": {"H–Al–H": [126], "H–Al–S": [106, 110], "S–Al–S": [96]}, "distance_between_the_centres_Å": 3.151, "bond_order_between_the_centres": 0.06, "centre's_charge_e": {"intrinsic": 0.55, "Bader": 2.26}, "dipole_moment_D": 0.01, "highest_filled_level_eV": -7.75, "orbital_gap_eV": 7.02, "zero_point_energy_kJ_per_mol": 283.9, "entropy_at_298_K_J_per_mol_K": 429, "strongest_harmonic_infrared_bands_[cm⁻¹,km/mol]": [[459, 56], [696, 606], [715, 550], [1898, 265], [1916, 409]], "atoms_Å": "Al 0.000 0.000 0.000; H 1.315 0.691 -0.554; H -1.330 -0.259 -0.823; C 2.513 -1.751 1.070; S 0.710 -2.007 1.005; H 2.913 -1.911 0.071; H 2.756 -0.746 1.406; H 2.932 -2.480 1.759; Al 0.029 -0.960 3.001; H -1.288 -1.652 3.546; H 1.357 -0.706 3.829; C -2.475 0.804 1.935; S -0.671 1.053 1.997; H -2.873 0.960 2.935; H -2.723 -0.198 1.593; H -2.892 1.539 1.250"}}, {"species": "AlH2(SMe)", "name": "dihydrido(methanethiolato)aluminium", "formula": "CH5AlS", "spin": "singlet", "starts_relaxed": {"by the learned potential": 24, "by DFT, until clearly higher": 3}, "in_PBE0-D3(BJ)": {"bonds_to_the_centre": [{"ligand": "H", "count": 2, "distances_Å": {"Al–H": 1.579}, "bond_order": 0.93, "relaxed_force_constant_N_per_m": 216, "ligand's_intrinsic_charge_e": -0.21}, {"ligand": "SMe", "count": 1, "distances_Å": {"Al–S": 2.167}, "bond_order": 1.15, "relaxed_force_constant_N_per_m": 232, "ligand's_intrinsic_charge_e": -0.23}], "angles_degrees": {"H–Al–H": [125], "H–Al–S": [117, 118]}, "centre's_charge_e": {"intrinsic": 0.68, "Bader": 2.22}, "dipole_moment_D": 1.44, "highest_filled_level_eV": -7.23, "orbital_gap_eV": 5.9, "zero_point_energy_kJ_per_mol": 138.0, "entropy_at_298_K_J_per_mol_K": 308, "strongest_harmonic_infrared_bands_[cm⁻¹,km/mol]": [[473, 49], [574, 152], [755, 275], [1919, 124], [1946, 204]], "atoms_Å": "Al 0.000 0.000 0.000; H -0.493 -1.232 -0.855; H 1.390 0.735 -0.182; C -0.376 2.122 2.251; S -1.329 0.739 1.544; H 0.586 2.240 1.756; H -0.215 1.929 3.310; H -0.953 3.038 2.137"}}], "notes_on_the_results": {"remarks": ["The dimer is bridged by 2 SMe."]}, "run_times": ["search over shapes, conformers and spins, with the learned potential OrbMol-v2, 2 runs (8 to 16 atoms): 34 to 157 s each on 4 vCPUs (AMD EPYC).", "PBE0-D3(BJ) relaxations and vibrations, in the DFT code (16 atoms): 213 s on 8 vCPUs (AMD EPYC).", "single points in four functionals, with PBE0's charges and bond orders, in the DFT code (16 atoms): 60 s on 8 vCPUs (AMD EPYC).", "PBE0-D3(BJ) relaxations and vibrations, in the DFT code (8 atoms): 115 s on 4 vCPUs (AMD EPYC).", "single points in four functionals, with PBE0's charges and bond orders, in the DFT code (8 atoms): 50 s on 4 vCPUs (AMD EPYC).", "CCSD(T) in a triple-zeta basis, and MP2 in a quadruple-zeta one, in the DFT code (16 atoms): 112 s on 16 vCPUs (AMD EPYC).", "CCSD(T) in a triple-zeta basis, and MP2 in a quadruple-zeta one, in the DFT code (8 atoms): 17 s on 8 vCPUs (AMD EPYC)."]}